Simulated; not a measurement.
{"formula": "C12H9ClN4O6", "space_group": "P2_1", "property": "relaxed structure and formation energy", "method": {"name": "r²SCAN+rVV10", "program": "dft", "known_error": "On molecular and organic crystals with hydrogen in our tests, none with a Hubbard U, it put 14 formation energies 0.1 eV per atom below their measured enthalpies, and made volumes 5% too small, on average. Its competing phases and elements may have used any of our builds. Put on one zero, their energies agreed within 0.13 meV per atom in nine of ten, but about one magnetic run in fifty ended in another state."}, "notes": ["The hull is built from a list of measured and predicted phases of these elements, in the same method. Most of those were relaxed by a learned potential and then loosely by DFT, which in a few left the potential's cell as it was.", "The formation energy leaves out zero-point energy, which matters with so much hydrogen, and in our tests those of compounds rich in N–H bonds lay 0.06 to 0.19 eV per atom below their measured enthalpies.", "The cohesive energy is relative to free atoms, and not to free molecules.", "An organic compound can lie far above the hull and still keep, since its bonds change only over high barriers.", "The groups are judged by their atoms' distances, and leave out bonds to metals.", "A label such as C1 counts that element's sites, in the structure's order.", "The formation energy is relative to graphite, H₂ molecules, O₂ molecules, N₂ molecules and Cl₂ molecules.", "Our list of phases has no other structure of this formula, so none was compared.", "In a crystal of molecules, the gap in r²SCAN+rVV10 was typically 35 to 45% narrower than by G₀W₀ in our tests."], "structure": {"cell": {"a": 3.623, "b": 12.574, "c": 14.163, "beta": 94.41}, "sites": [["C", "2a", 0.0234, 0, 0.4404], ["C", "2a", 0.0451, 0.3554, 0.125], ["C", "2a", 0.0503, 0.0332, 0.8127], ["C", "2a", 0.0751, 0.4295, 0.1977], ["C", "2a", 0.1148, 0.8578, 0.2969], ["C", "2a", 0.0988, 0.5216, 0.655], ["C", "2a", 0.1243, 0.8883, 0.9607], ["C", "2a", 0.1931, 0.9052, 0.4623], ["C", "2a", 0.2052, 0.0649, 0.901], ["C", "2a", 0.2438, 0.833, 0.3889], ["C", "2a", 0.2487, 0.9927, 0.9763], ["C", "2a", 0.4246, 0.0192, 0.0728], ["H", "2a", 0.0174, 0.5586, 0.5055], ["H", "2a", 0.0237, 0.0879, 0.7537], ["H", "2a", 0.1444, 0.8023, 0.2393], ["H", "2a", 0.1455, 0.2748, 0.135], ["H", "2a", 0.1559, 0.8324, 0.0185], ["H", "2a", 0.3201, 0.6676, 0.6325], ["H", "2a", 0.2934, 0.8862, 0.5342], ["H", "2a", 0.3599, 0.6243, 0.7498], ["H", "2a", 0.2739, 0.452, 0.8212], ["O", "2a", 0.1934, 0.4539, 0.3584], ["O", "2a", 0.4154, 0.1067, 0.1098], ["O", "2a", 0.4332, 0.3164, 0.2944], ["O", "2a", 0.4138, 0.4351, 0.8872], ["O", "2a", 0.5052, 0.6779, 0.341], ["O", "2a", 0.517, 0.7108, 0.4917], ["N", "2a", 0.0543, 0.4491, 0.7244], ["N", "2a", 0.2449, 0.3978, 0.2903], ["N", "2a", 0.264, 0.6127, 0.6813], ["N", "2a", 0.431, 0.7344, 0.4082], ["Cl", "2a", 0.3512, 0.1952, 0.9109]], "relaxed_in": "r²SCAN+rVV10", "before_relaxation": {"source": "a measured one from the Crystallography Open Database", "space_group": "P2_1", "cell": {"a": 3.737, "b": 12.671, "c": 14.372, "beta": 94.98}, "sites": [["C", "2a", 0.0275, 0, 0.434], ["C", "2a", 0.04, 0.3506, 0.1268], ["C", "2a", 0.0589, 0.0281, 0.8115], ["C", "2a", 0.0642, 0.4243, 0.1993], ["C", "2a", 0.097, 0.8546, 0.2952], ["C", "2a", 0.1077, 0.5183, 0.6602], ["C", "2a", 0.1227, 0.8829, 0.9576], ["C", "2a", 0.1976, 0.9078, 0.4568], ["C", "2a", 0.2122, 0.0574, 0.8991], ["C", "2a", 0.2314, 0.8331, 0.3864], ["C", "2a", 0.2471, 0.9855, 0.9734], ["C", "2a", 0.4172, 0.0132, 0.0698], ["H", "2a", 0.001, 0.5519, 0.5195], ["H", "2a", 0.0384, 0.0767, 0.761], ["H", "2a", 0.128, 0.8044, 0.2475], ["H", "2a", 0.1321, 0.2811, 0.1356], ["H", "2a", 0.1517, 0.8333, 0.0073], ["H", "2a", 0.28, 0.6541, 0.646], ["H", "2a", 0.2917, 0.8942, 0.5192], ["H", "2a", 0.33, 0.6171, 0.737], ["H", "2a", 0.3443, 0.4452, 0.8362], ["O", "2a", 0.1801, 0.4486, 0.3577], ["O", "2a", 0.3954, 0.0991, 0.1063], ["O", "2a", 0.4081, 0.3128, 0.2968], ["O", "2a", 0.4193, 0.4308, 0.8915], ["O", "2a", 0.4818, 0.677, 0.341], ["O", "2a", 0.4989, 0.7123, 0.4886], ["N", "2a", 0.0753, 0.4449, 0.7264], ["N", "2a", 0.2256, 0.3927, 0.292], ["N", "2a", 0.273, 0.6086, 0.6864], ["N", "2a", 0.4177, 0.7344, 0.4065], ["Cl", "2a", 0.3559, 0.1873, 0.9102]]}}, "values": {"formation_energy_eV_per_atom": -0.224, "energy_above_hull_meV_per_atom": 411, "cohesive_energy_eV_per_atom": 4.95, "band_gap_eV": 2.09, "gap_is_direct": true, "least_direct_gap_eV": 2.09, "density_g_per_cm3": 1.76, "volume_Å3_per_atom": 10.05, "magnetic_order": "none", "covalent_groups_of_non_metals_per_formula_unit": {"C5H5N3O2": 1, "C7H4ClNO4": 1}, "dimensions_of_bonding": 0, "is_polar": true, "nearest_neighbours_Å": {"H–N": 1.01, "H–O": 1.05, "C–H": 1.08, "C–O": 1.22, "O–N": 1.22, "C–N": 1.33, "C–C": 1.37, "C–Cl": 1.72}, "neighbours": {"C1, C2, C3, C7 and C8": "1 H at 1.08 Å and 2 C at 1.37 to 1.42 Å (C–C–C 117 to 122°)", "C4 and C10": "2 C at 1.38 to 1.40 Å and 1 N at 1.43 to 1.46 Å", "C5": "1 H at 1.08 Å, 1 N at 1.33 Å and 1 C at 1.39 Å (N–C–C 122°)", "C6": "2 N at 1.33 and 1.36 Å and 1 C at 1.42 Å", "C9": "2 C at 1.39 and 1.40 Å (121° apart) and 1 Cl at 1.72 Å", "C11": "3 C (2 at 1.40 and 1 at 1.50 Å)", "C12": "2 O at 1.22 and 1.32 Å (124° apart) and 1 C at 1.50 Å", "H1, H2, H3, H4, H5 and H7": "1 C at 1.08 Å", "H6 and H8": "1 N at 1.01 to 1.02 Å, facing 1 O at 2.10 to 2.24 Å (N–H···O 151 to 165°)", "H9": "1 O at 1.05 Å, facing 1 N at 1.53 Å (O–H···N 167°)", "O1, O3, O5 and O6": "1 N at 1.22 to 1.24 Å", "O2": "1 C at 1.22 Å", "O4": "1 H at 1.05 Å and 1 C at 1.32 Å", "N1": "2 C at 1.33 and 1.36 Å (120° apart)", "N2 and N4": "2 O at 1.22 to 1.24 Å (123 to 124° apart) and 1 C at 1.43 to 1.46 Å", "N3": "2 H at 1.01 and 1.02 Å (119° apart) and 1 C at 1.33 Å", "Cl": "1 C at 1.72 Å"}, "lowest_mixture_of_other_formulas": [{"formula": "C3H3O3N3", "space_group": "C2/c", "share_of_atoms": 0.312, "formation_energy_eV_per_atom": -0.711, "structure_is_from": "the Materials Project"}, {"formula": "C", "share_of_atoms": 0.25}, {"formula": "NH4Cl", "space_group": "P-43m", "share_of_atoms": 0.188, "formation_energy_eV_per_atom": -0.706, "structure_is_from": "the Materials Project"}, {"formula": "NH4HCO3", "space_group": "Pccn", "share_of_atoms": 0.156, "formation_energy_eV_per_atom": -0.965, "structure_is_from": "the Materials Project"}, {"formula": "CO2", "space_group": "Pa-3", "share_of_atoms": 0.094, "formation_energy_eV_per_atom": -1.384, "structure_is_from": "the Materials Project"}], "energy_above_that_mixture_meV_per_atom": 411}, "measured": ["Measured at 173 K: a = 3.737 Å, b = 12.671 Å, c = 14.372 Å and β = 94.98° (Lemmerer et al., CrystEngComm, 2015; COD 7219644). The relaxed volume is 5.1% smaller. In the measured cell, the relaxed fractional coordinates put every atom but H within 0.12 Å of its measured place, and every H within 0.33 Å. A measured place of H is often rough, above all where it was found with X-rays, which hardly see H and put it too near the atom that it is bonded to."], "notes_on_the_results": {"notes": ["DFT reaches this structure both by itself and after a learned potential has taken the relaxation's first steps. No distortion of lower symmetry was looked for, except any that an order of spins or orbitals brings, so the crystal may be unstable against one.", "Its volume ends 5% smaller than in the measured structure from which it began. The calculation leaves out thermal and zero-point expansion.", "The strongest bonds, judged by their lengths, form separate C₇H₄O₄NCl and C₅H₅O₂N₃ groups, and the shortest contact between those is H–N at 1.53 Å. Between atoms other than H it is O–N at 2.56 Å.", "No moments survive from a start with parallel spins.", "The band gap is direct, at the zone-boundary point k = (0.5, 0, 0). Here k is in the reciprocal axes of the conventional cell."]}, "run_times": {"relaxation_and_ground_state": ["The learned potential PET-MAD, first guess at the structure, which DFT may not use (64 atoms): 97 s on 4 vCPUs (AMD EPYC).", "r²SCAN+rVV10 single point, 2 runs (64 atoms, 20 k-points, spin-polarised): 13 to 41 s each on 16 vCPUs.", "r²SCAN+rVV10 relaxation, 4 runs (64 atoms): from 15 s (8 k-points, 12 steps) to 66 s (20 k-points, 14 steps) on 16 vCPUs, summing to 2.7 min.", "r²SCAN+rVV10 single point with band energies, 2 runs (64 atoms, 20 k-points): 14 s (bands at 23 k-points) and 70 s (bands at 68 k-points) on 16 vCPUs.", "Together these used 86 vCPU-minutes."]}}